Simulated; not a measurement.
{"formula": "CdGaPS", "space_group": "R3m", "property": "point defect", "of": {"defect": "P vacancy"}, "method": {"name": "DD-RSH-CAM supercell at one k-point, with the atoms held where r²SCAN left them after a search in PBEsol, and corrected for its size", "program": "VASP 6.6.1, with our DFT code for the band gap and the permittivities, and pydefect 0.10.1 for the correction", "known_error": "Seven anion vacancies' levels were 0.2 eV from measured ones on average."}, "notes": ["Charges from +3 to −3 were calculated, in a supercell of 48 atoms whose images lie 10.6 Å apart. There, at one mean-value k-point, away from Γ, VASP relaxed 19 defect structures with PBEsol, and then, with r²SCAN, the best at each charge that the defect held. A relaxation stops, often at its first step in the second functional, once it is predicted to gain under 4 meV more in the first or 8 meV in the second, and that gain is counted. One that runs out of steps may have up to 50 meV left. The size correction (after Kumagai and Oba) uses a static permittivity of 10.5 to 10.6 by axis.", "Only the nearest neighbours are listed, so longer bonds may be left out.", "The remaining notes are on the crystal's structure and ground state.", "The gap in r²SCAN is typically 20 to 30% too narrow, by our tests."], "caution": "Some of these results are doubtful; see the notes after them.", "structure": {"cell": {"a": 3.949, "c": 19.997}, "sites": [["Cd", "3a", 0, 0, 0], ["Ga", "3a", 0, 0, 0.4949], ["P", "3a", 0, 0, 0.1261], ["S", "3a", 0, 0, 0.6112]], "relaxed_in": "r²SCAN", "starting_structure": "a calculated one, made by putting other elements into a structure from the Materials Project or the Crystallography Open Database and relaxing it with the learned potential PET-OMat"}, "values": {"host_band_gap_eV": 2.37, "stable_charges": [3, 1, 0, -1, -2], "further_charges_may_be_stable": true, "transition_levels": [{"charges": "+3/+1", "above_valence_band_eV": 0.78, "below_conduction_band_eV": 1.6}, {"charges": "+1/0", "above_valence_band_eV": 1.51, "below_conduction_band_eV": 0.86}, {"charges": "0/-1", "above_valence_band_eV": 1.7, "below_conduction_band_eV": 0.67}, {"charges": "-1/-2", "above_valence_band_eV": 2.23, "below_conduction_band_eV": 0.14}]}, "ground_state": {"method": "r²SCAN", "program": "our DFT code", "energy_above_hull_meV_per_atom": 39, "magnetic_order": "none"}, "notes_on_the_results": {"notes": ["VASP then ran DD-RSH-CAM on six of the defect's structures and on the perfect cell, with the atoms held. Those are the states that were stable in r²SCAN or might become so, and the hybrid hasn't tested any other charge. The valence-band top is the perfect cell's highest level, moved by r²SCAN's step from its k-point to the true top, and the gap of 2.4 eV is DD-RSH-CAM's by our DFT code. DD-RSH-CAM's share of exact exchange falls from 100% at short range to 13% at long range, which is the inverse of the crystal's electronic permittivity, and is half way between at 0.4 Å.", "As the Fermi level rises through the gap, the defect's charge goes from +3 to +1, then 0, then −1, then −2. (+3/+1) lies 0.78 eV above the valence-band top and 1.60 eV below the conduction-band bottom. It takes more than one electron at once (negative U), and there the charge +2 lies 0.30 eV higher. (+1/0) lies 1.51 eV above the valence-band top and 0.86 eV below the conduction-band bottom. (0/−1) lies 1.70 eV above the valence-band top and 0.67 eV below the conduction-band bottom. (−1/−2) lies 2.23 eV above the valence-band top and 0.14 eV below the conduction-band bottom.", "Counting from the valence-band top, the study from r²SCAN's energies, in HSE06's gap of 2.1 eV, has (+3/+1) at 0.55 eV; (+1/0) at 1.23 eV; (0/−1) at 1.39 eV; (−1/−2) at 1.86 eV. That puts (+3/+1) 1.58 eV, (+1/0) 0.90 eV, (0/−1) 0.73 eV and (−1/−2) 0.27 eV below HSE06's conduction-band bottom.", "At a charge of +3, its 3 nearest Ga (at first 2.39 Å away) move about 0.6 Å outwards, and its nearest Cd (at first 2.52 Å away) moves about 0.8 Å outwards. At a charge of +1, its 3 nearest Ga (at first 2.39 Å away) move by up to 0.5 Å outwards and 0.2 Å inwards, and its nearest Cd (at first 2.52 Å away) moves about 0.7 Å inwards. At a charge of 0, with one unpaired electron and 54% of the atoms' spin on two Ga, one Cd atom nearby moves 1.1 Å towards the site, and then has 3 S at 2.79 to 3.00 Å and 2 Ga at 2.92 Å. At a charge of −1, one Cd atom nearby moves 1.2 Å towards the site, and then has 2 Ga at 2.72 Å and 3 S at 2.92 to 3.08 Å. At a charge of −2, with one unpaired electron and 32% of the atoms' spin on one Ga, one Cd atom nearby moves 1.8 Å towards the site, and then has 3 Ga at 2.60 to 2.73 Å.", "That near the conduction-band bottom, and at so high a charge, (−1/−2) may not lie in the gap at all, given the error of the correction for the cell's size.", "The study in r²SCAN has these doubts, which the hybrid hasn't tested. With the Fermi level at the valence-band top, S on P's site and a distant vacancy of S together cost 1.3 eV less, so there this vacancy may turn into such a pair.", "The charge 0 is stable by only 0.09 eV, which is within this method's error, so it may not be stable at all."]}, "run_times": {"this_property": ["Our DFT code, r²SCAN DFPT permittivity and Born charges with their ground state (4 atoms, 196 k-points, 784-point k-mesh for the density and further k-points of its own for the field's response): 74 s on 4 vCPUs (AMD EPYC).", "Our DFT code, RPA@r²SCAN dielectric matrix at one q-point with its ground state (4 atoms, 4 k-points, 808 empty bands, 150 eV screening cutoff): 9 s on 4 vCPUs (AMD EPYC).", "Our DFT code, DD-RSH-CAM single point (4 atoms, 108 k-points): 15 s on 16 vCPUs (AMD EPYC).", "Our DFT code, r²SCAN single point (4 atoms, 108 k-points): 5 s on 4 vCPUs (AMD EPYC).", "Our DFT code, HSE06 single point (4 atoms, 108 k-points): 11 s on 16 vCPUs (AMD EPYC).", "Our DFT code, r²SCAN single point with band energies (4 atoms, 256 k-points, bands at 4 k-points): 8 s on 4 vCPUs (AMD EPYC).", "Our DFT code, r²SCAN DFPT Γ-point phonons, permittivity and Born charges with their ground state (4 atoms, 196 k-points, 784-point k-mesh for the density and further k-points of its own for the field's response): 95 s on 4 vCPUs (AMD EPYC).", "pydefect, finite-size charge corrections, 27 runs: 2 to 4 s each on 4 vCPUs, summing to 63 s.", "Its runs, timed or not, include those on the perfect crystal, and the semilocal search for the defect's structures."]}}